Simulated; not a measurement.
{"formula": "DyPt2Si2", "space_group": "I4/mmm", "property": "plasma frequency and Fermi velocity", "method": {"name": "r²SCAN", "program": "Our DFT code and BoltzTraP2 26.3.1", "known_error": "In our tests on 28 metals, its plasma frequencies missed the measured ones by 13% in the median and were mostly too high, most of all in the magnets Fe and FeSn, at 1.7 and 2.6 times the measured."}, "notes": ["BoltzTraP2 interpolated the bands from 264 irreducible k-points. The sums over the Fermi surface are at 300 K, without spin–orbit coupling. The plasma frequency is Drude's, unscreened. All electrons are taken to have one mean free path λ, which isn't calculated. Correlations that make electrons heavier are left out.", "The remaining notes are on the crystal's structure and ground state.", "Dy is calculated as trivalent, with its 4f electrons held in the core, so their moment and levels are left out. Its PAW file is pslibrary's, regenerated with an added f projector that was set by agreement with VASP.", "The ground state's values with spin–orbit coupling are our DFT code's without it, plus the changes that VASP finds in r²SCAN, since our DFT code can't add it with our PAW files that hold 4f electrons in the core."], "caution": "The crystal's structure or ground state is in some doubt; see the notes after the results.", "values": {"plasma_frequency_eV": 5.27, "rms_fermi_velocity_1e5_m_per_s": 5.92, "resistivity_times_mean_free_path_1e-16_ohm_m2": 11.1, "lowest_plasma_frequency_eV": 4.85, "highest_plasma_frequency_eV": 6.02, "resistivity_times_mean_free_path_along_best_axis_1e-16_ohm_m2": 9.06, "resistivity_times_mean_free_path_along_worst_axis_1e-16_ohm_m2": 12.5}, "structure": {"cell": {"a": 4.163, "c": 9.819}, "sites": [["Dy", "2a", 0, 0, 0], ["Pt", "4d", 0, 0.5, 0.25], ["Si", "4e", 0, 0, 0.3818]], "relaxed_in": "r²SCAN", "starting_structure": "a calculated one from the Materials Project"}, "ground_state": {"method": "r²SCAN", "program": "our DFT code", "energy_above_hull_meV_per_atom": 72, "magnetic_order_without_4f_moments": "none"}, "notes_on_the_results": {"notes": ["The plasma frequency is 4.85 eV in the ab plane and 6.02 along c, with a root mean square of 5.27. On their own k-mesh, these sums have 0.52 states per eV and atom at the Fermi level.", "The resistivity times λ is 12.5 × 10⁻¹⁶ Ω m² in the ab plane and 9.06 along c, with a harmonic mean of 11.1.", "The remaining notes are on the crystal's structure and ground state.", "The crystal lies 72 meV per atom above another structure of this formula, one from the Materials Project in space group P4/nmm."]}, "run_times": {"this_property": ["Our DFT code, r²SCAN single point with band energies, 3 runs (5 atoms, 512 k-points): from 11 s (bands at 89 k-points) to 19 s (bands at 320 k-points) on 4 vCPUs (AMD EPYC), summing to 49 s.", "BoltzTraP2, band interpolation and Boltzmann transport, 2 runs (5 atoms, 4 bands): 8 s (264 irreducible k-points) and 9 s (89 irreducible k-points) on 4 vCPUs (Intel Xeon).", "Together these used 4.4 vCPU-minutes."]}}